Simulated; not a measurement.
{"formula": "Na3MoO3F3", "space_group": "R3", "property": "orbital make-up of the electronic states", "method": {"name": "r²SCAN, with Löwdin's projections of the states", "program": "our DFT code", "known_error": "In our tests on 61 crystals, our DFT code and VASP agreed within 0.05 eV on a centre and 1 point on a share nine times in ten, but another choice of orbitals often changes a share by 10 to 60% of itself, and typically moves a centre by 0.1 eV, or by 0.3 for an early metal's d and 0.7 for a metal's p."}, "notes": ["Our DFT code projects the states on free atoms' orbitals, made orthogonal by Löwdin's method, and our own script averages over energy, so counts and shares are approximate.", "A shell's centre is the mean energy of the middle 80% of its filled states, over all its element's atoms, and its marks are the means around their 10% and 90% points. Its count includes its share of the bonds, so a formally empty shell has one too.", "What a shell has below the lowest energy that is counted, as in the 2s bands of N, O and F, is left out, so its count can be short.", "Energies are from the valence-band top, and states are counted down to −12 eV. A shell may have gaps between its marks, so its centre is a mean and needn't be a level. Weight in a distant band can pull a mark far out, and the centre too.", "The shares of the highest filled and the lowest empty state are means over any states that are degenerate with them. Those within 0.3 eV can differ, since a flatter band nearby can outweigh that state.", "The rest of the states lies in shells that aren't named, such as most elements' outer s, or in no orbital, as between the atoms. Most metals' empty p shells aren't projected on, so their neighbours' counts and shares take in part of that weight.", "The remaining notes are on the crystal's structure and ground state.", "In a wide-gap oxide of Ti, V, Nb, Ta, Mo or W, the gap in r²SCAN is typically 0 to 15% below the measured edge of absorption, by our tests."], "values": {"filled_shells": {"Mo 4d": {"electrons_per_atom": 3.3, "centre_eV": -3.37, "lower_mark_eV": -4.0, "upper_mark_eV": -1.7}, "O 2p": {"electrons_per_atom": 4.8, "centre_eV": -1.32, "lower_mark_eV": -3.7, "upper_mark_eV": -0.1}, "F 2p": {"electrons_per_atom": 5.7, "centre_eV": -2.24, "lower_mark_eV": -3.8, "upper_mark_eV": -1.3}}, "shares_within_0.3_eV_of_the_valence_band_top_percent": {"O 2p": 89, "F 2p": 9, "the rest": 2}, "shares_within_0.3_eV_of_the_conduction_band_bottom_percent": {"Mo 4d": 59, "O 2p": 27, "F 2p": 6, "the rest": 8}, "shares_of_the_highest_filled_state_percent": {"O 2p": 95, "F 2p": 3, "the rest": 1}, "shares_of_the_lowest_empty_state_percent": {"Mo 4d": 60, "O 2p": 20, "F 2p": 5, "the rest": 15}}, "structure": {"cell": {"a": 5.591, "c": 14.544}, "sites": [["Na", "3a", 0, 0, 0], ["Na", "3a", 0, 0, 0.2187], ["Na", "3a", 0, 0, 0.502], ["Mo", "3a", 0, 0, 0.7279], ["O", "9b", 0.029, 0.4064, 0.4448], ["F", "9b", 0.0796, 0.6916, 0.291]], "relaxed_in": "r²SCAN", "starting_structure": "a measured one from the Crystallography Open Database"}, "ground_state": {"method": "r²SCAN", "program": "our DFT code", "energy_above_hull_meV_per_atom": 0, "magnetic_order": "none"}, "run_times": {"this_property": ["Our DFT code, r²SCAN single point with density of states (10 atoms, 6×6×6 k-mesh, 12×12×12 k-mesh for the density of states): 15 s on 16 vCPUs (AMD EPYC)."]}}